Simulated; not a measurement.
{"formula": "HgSe", "space_group": "P6_3mc", "property": "band gap", "method": {"name": "HSE06, without phonons or spin–orbit coupling, but for the values that name the coupling", "program": "dft", "known_error": "In our tests HSE06 closed several narrow gaps, of up to 0.3 eV, and an optical one of 0.75 eV. A zero can also be false where the real crystal has a lower symmetry."}, "notes": ["The calculation keeps the crystal's symmetry, so it could miss a gap that needs orbitals or charges to order, or atoms to pair."], "caution": "The crystal's structure or ground state is in some doubt; see the notes after the results.", "values": {"band_gap_eV": 0.0, "band_gap_with_spin_orbit_eV": 0.0}, "measured": ["Measured on HgSe (F-43m): band gap 0.0 eV (zero-gap material)."], "structure": {"cell": {"a": 4.343, "c": 7.109}, "sites": [["Hg", "2b", "1/3", "2/3", 0], ["Se", "2b", "1/3", "2/3", 0.3753]], "relaxed_in": "r²SCAN+rVV10", "starting_structure": "a calculated one from the Open Quantum Materials Database"}, "ground_state": {"method": "r²SCAN+rVV10", "program": "dft", "energy_above_hull_meV_per_atom": 29, "band_gap_eV": 0.0, "band_gap_with_spin_orbit_eV": 0.0, "magnetic_order": "none"}, "notes_on_the_results": {"notes": ["The bands touch, cross or nearly do, so any gap is under 0.05 eV.", "The band edges aren't followed once the gap has closed, so how far the bands overlap or have crossed is unknown.", "When HSE06 is made self-consistent with spin–orbit coupling, any gap is still under 0.05 eV.", "The remaining notes are on the crystal's structure and ground state.", "The crystal lies 29 meV per atom above another structure of this formula, one from the Materials Project in space group P3_221.", "The ground state's bands, in r²SCAN+rVV10, touch or overlap only slightly, and that functional can close a real gap."]}, "run_times": {"this_property": ["HSE06 single point (4 atoms, 144 k-points): 17 s on 16 vCPUs (AMD EPYC).", "HSE06+SOC single point with band energies (4 atoms, 144 k-points, bands at 1 k-point): 1.9 min on 16 vCPUs (AMD EPYC).", "Together these used 35 vCPU-minutes."]}}